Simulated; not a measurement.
{"step": "Al(CH3)Br2* → AlBr2* + CH3*", "face": "γ-TiAl(110)", "about": "Part of a network of reactions for the thermal atomic layer deposition of TiAl on itself. The slab was cut from the crystal at rev-vdW-DF2's lattice (a = 2.808, c = 4.064 Å), and is 8.4 Å thick, with its lowest 57% of atoms held and Al outermost. Its indices are those of the usual four-atom cell, whose a is √2 times that one. In rev-vdW-DF2 it had the lowest surface energy, by only 1 to 3%, of 8 endings of 5 low-index faces that aren't polar, each in its smallest cell, at chemical potentials midway between those of the film's equilibria with its two neighbouring solids. In rev-vdW-DF2's tests of this slab with Cl, CO and an adatom, a finer k-mesh than the energies' moved an energy of adsorption by up to 0.02 eV (1.3%), a wider cell (where the site was the same) by 0.02 eV (1.4%), and more held layers by 0.09 eV (6.0%), where the percentages are of those energies' mean size. The film is taken to be this form of the crystal, though it may grow in another, or be amorphous. The clean slab has no moment in rev-vdW-DF2, but r²SCAN+rVV10 has a magnetic state that is 5 meV an atom lower, which isn't used.", "method": "Plane-wave PAW DFT in our DFT code. rev-vdW-DF2 made the structures and vibrations, from starts that learned potentials proposed, and r²SCAN+rVV10, optB88-vdW and RPBE are single points on those structures. optB88-vdW is close kin to rev-vdW-DF2, so their agreement shows little, and RPBE has no dispersion, so it binds large fragments too weakly. A star marks what is adsorbed. Each fragment is alone in its cell on a clean face, where a film that grows is crowded and rough. Energies are electronic, with no zero-point energy unless they say so. The slab is Al48Ti36, with its lowest 48 atoms held, in a cell of 1.37 nm² by 25 Å, with a dipole correction. Its k-mesh is 2×2 shifted for structures and 3×3 for energies, which are extrapolated from a Gaussian smearing of 0.2 eV. Each energy had a search for lower electronic states. rev-vdW-DF2's also tested for a magnet, and the other methods have spin only where it found one. Wavenumbers are with the slab held still, so by the reduced mass the stretch of a bond to one of its atoms is too low, by up to about half where that atom is much the lighter. Reactants and products are each at their lowest found, and apart, from runs that aren't among those timed here. Free molecules and solids were relaxed in rev-vdW-DF2 too, in cells and meshes of their own, and each method has one cutoff for them and the slab. Atoms count as bonded within 1.22 times the sum of their covalent radii plus 0.1 Å, and hollows of different stacking aren't told apart.", "search": "The learned potential PET-MAD began 18 scans and 40 guesses with the bonds half made, and refined the lowest, which it also tried at 24 other places. Another learned potential climbed from 32 copies of the lowest tops. DFT tried 2 of the lowest paths, and a lower one may exist. Moves between sites and conformers are taken to be faster than the step. One calculator jumped between all these structures, which is the likely cause of any warning on its trajectory's energy.", "known_errors": ["Against 15 barriers of small molecules on Ru, Rh, Ir and NiAl, derived from measurements (three are those of functionals that match molecular beams, one of them RPBE), the mean absolute error was 0.41 eV (46% of the mean size) in rev-vdW-DF2, 0.50 (55%) in r²SCAN+rVV10, 0.35 (39%) in optB88-vdW and 0.16 (18%) in RPBE. On average rev-vdW-DF2 put the 7 from the gas 0.56 eV (77%) too low, the 5 splittings on the surface 0.29 eV (31%) too low and the 3 recombinations 0.28 eV (22%) too high. In rev-vdW-DF2, 29 differences between them of over 0.2 eV (0.87 on average) were 58% off, and 86% had the right sign. So rev-vdW-DF2 missed our pass mark (0.2 eV and 25%, with differences under 50% off and 85% right in sign). RPBE met it. Trends between faces are barely tested. No measured case had a halogen, a precursor or a large ligand, or was on Mo or a silicide.", "In all 26 whole reactions that were checked against tabulated enthalpies (of metal halides, carbonyls and RuO₄), all four methods put the way from the gaseous precursor to the film too far uphill, by a mean 1.6 to 1.9 eV a molecule (47% to 57% of the mean size). Their spread doesn't show this error, and how it's shared among the steps is unknown.", "A random 162 steps were searched again on PET-MAD alone, about three times as hard and from another seed. In rev-vdW-DF2 its top was over 0.1 eV lower (about 14% of a typical barrier) in 24, and that much higher in 11. Only 10 of the lower ones were converged saddles that lead to the products, and those were at most 0.5 eV lower.", "As a test of the program alone, VASP made r²SCAN+rVV10 single points on the same structures for 1099 steps of smaller fragments without spin. Its barriers differed from our DFT code's by a mean 0.004 eV (0.6% of their mean size), and by at most 0.03."], "outcome": "The top is a saddle that was converged on DFT's forces, with a negative curvature along its mode. DFT relaxations from its two sides gave the structures before and after it. Those could stop at 0.05 eV/Å, so either may be a shelf and no true minimum.", "top_above_the_reactants_eV": {"rev-vdW-DF2": 0.32, "r²SCAN+rVV10": 0.32, "optB88-vdW": 0.34, "RPBE": 0.36, "range": "0.04 eV, 12% of their mean size (0.02 eV without RPBE)"}, "top_above_the_free_molecule_eV": {"rev-vdW-DF2": -1.48, "r²SCAN+rVV10": -1.61, "optB88-vdW": -1.46, "RPBE": -0.63, "range": "0.98 eV, 76% of their mean size (0.15 eV without RPBE)", "signs": "agree"}, "reaction_energy_eV": {"rev-vdW-DF2": 0.26, "r²SCAN+rVV10": 0.3, "optB88-vdW": 0.26, "RPBE": 0.16, "range": "0.14 eV, 57% of their mean size (0.04 eV without RPBE)", "signs": "agree"}, "rates": {"about": "By transition-state theory, at kT/h over the highest in free energy of the top and the two sides, with no tunnelling, diffusion or count of equivalent paths. Where two fragments meet, a constant is per site, and is to be multiplied by both coverages. The adsorbate's atoms vibrate harmonically on a rigid slab, with imaginary modes and those under 50 cm⁻¹ raised to that, which understates the entropy of what is loosely bound.", "°C": [200, 300, 400], "forward": {"rev-vdW-DF2_zero_point_change_to_the_top_eV": -0.01, "rev-vdW-DF2_prefactor_over_the_top_at_300_°C_per_s": "1.6e+12", "log10_rate_constant_per_s": {"rev-vdW-DF2": [8.9, 9.5, 9.9], "r²SCAN+rVV10": [8.9, 9.5, 9.9], "optB88-vdW": [8.7, 9.3, 9.8], "RPBE": [8.5, 9.2, 9.6], "range": [0.4, 0.3, 0.3], "range_without_RPBE": [0.2, 0.2, 0.1]}}, "backward": {"rev-vdW-DF2_zero_point_change_to_the_top_eV": 0.01, "rev-vdW-DF2_prefactor_over_the_top_at_300_°C_per_s": "3.9e+11", "log10_rate_constant_per_s": {"rev-vdW-DF2": [10.9, 11.0, 11.1], "r²SCAN+rVV10": [11.4, 11.4, 11.4], "optB88-vdW": [10.7, 10.9, 11.0], "RPBE": [9.5, 9.8, 10.1], "range": [1.9, 1.6, 1.3], "range_without_RPBE": [0.7, 0.5, 0.4]}}, "from_the_gas": {"about": "Of an ideal gas that is trapped at every collision, and then either leaves or takes this step, on 15 sites a nm².", "collisions_per_site_and_s_at_10_Pa": [5700.0, 5200.0, 4800.0], "log10_chance_per_collision": {"rev-vdW-DF2": [0.0, 0.0, 0.0], "r²SCAN+rVV10": [0.0, 0.0, 0.0], "optB88-vdW": [0.0, 0.0, 0.0], "RPBE": [0.0, -0.3, -0.8], "range": [0.0, 0.3, 0.8], "range_without_RPBE": [0.0, 0.0, 0.0]}}}, "in_rev-vdW-DF2": {"apart": {"Al(CH3)Br2*": "Al to 4 Al and 1 Ti; Br to 1 Al (×2)", "AlBr2*": "Al to 4 Al and 1 Ti; Br to 1 Al (×2)", "CH3*": "C to 1 Al"}, "along_the_path": {"before": {"eV_against_the_top_on_the_structures_mesh": -0.08, "parting_Al1–C4_Å": 2.12, "bonded": "Al to 3 Al and 1 Ti; Br to 1 Al (×2); C to 1 Al"}, "top": {"eV_against_the_top_on_the_structures_mesh": 0.0, "parting_Al1–C4_Å": 2.67, "bonded": "Al to 4 Al and 1 Ti; Br to 1 Al (×2); C to 1 Al"}, "after": {"eV_against_the_top_on_the_structures_mesh": -0.04, "parting_Al1–C4_Å": 3.23, "bonded": "Al to 4 Al and 1 Ti; Br to 1 Al (×2); C to 1 Al"}}, "at_the_top": {"bonds_to_the_slab_Å": {"Al1–Ti(s)": [2.62], "Al1–Al(s)": [2.67, 2.82, 2.87, 3.0], "Br2–Al(s)": [2.75], "Br3–Al(s)": [2.81], "C4–Al(s)": [2.07]}, "own_bonds_Å": {"Al1–Br2": 2.43, "Al1–Br3": 2.43, "C4–H5": 1.1, "C4–H6": 1.1, "C4–H7": 1.1}, "bader_charge_e": -1.45, "bader_charges_e": {"Al1": 0.88, "Br2": -0.8, "Br3": -0.78, "C4": -0.75, "H5": -0.0, "H6": -0.01, "H7": 0.02}, "work_function_eV": {"clean": 4.29, "with_it": 4.61}, "d_band_centre_of_the_bonded_atoms_when_clean_eV": 1.13, "largest_move_of_a_slab_atom_Å": 0.33, "wavenumbers_cm-1": "81i 30 46 53 82 91 126 140 173 204 310 337 413 590 618 1185 1370 1395 2907 2963 3011", "structure_Å": "Al1 0.00 0.00 1.36; Br2 1.71 -0.99 2.79; Br3 -1.05 1.72 2.72; C4 -2.02 -1.46 2.34; H5 -2.35 -2.50 2.47; H6 -1.15 -1.36 3.02; H7 -2.80 -0.79 2.74; Ti(s) 0.09 0.11 -1.25; Al(s) -1.95 1.57 0.07; Al(s) 2.19 1.52 -0.03; Al(s) 2.24 -1.29 0.10; Al(s) -2.06 -1.32 0.28"}}, "notes": ["No barrier was sought between the gas and its adsorbed state."], "run_times": ["a search for a fragment's poses with the learned potential PET-MAD (91 atoms): 764 s on 16 vCPUs (Intel Xeon).", "a search for a step's saddles with the learned potential PET-MAD (91 atoms): 1,040 s on 16 vCPUs (AMD EPYC).", "rev-vdW-DF2 search for a saddle and its ends in our DFT code, with the learned potential PET-MAD choosing the steps, 2 runs (91 atoms): 267 to 283 s each on 16 vCPUs (AMD EPYC).", "rev-vdW-DF2 relaxation of a slab in our DFT code (84 atoms): 24 s on 16 vCPUs (AMD EPYC).", "rev-vdW-DF2 single point on a slab in our DFT code, with a search for lower electronic states, 3 runs (84 to 91 atoms): 22 to 279 s each on 16 vCPUs (AMD EPYC).", "r²SCAN+rVV10 single point on a slab in our DFT code, with a search for lower electronic states, 2 runs (84 to 91 atoms): 85 to 222 s each on 16 vCPUs (AMD EPYC).", "optB88-vdW single point on a slab in our DFT code, with a search for lower electronic states, 2 runs (84 to 91 atoms): 35 to 46 s each on 16 vCPUs (AMD EPYC).", "RPBE single point on a slab in our DFT code, with a search for lower electronic states, 2 runs (84 to 91 atoms): 26 to 41 s each on 16 vCPUs (AMD EPYC).", "searches for saddles and their ends with a learned potential, and not DFT (91 atoms): 43 s on one shared H100.", "rev-vdW-DF2 force constants of an adsorbate by finite differences in our DFT code, 2 runs (91 atoms): 354 to 399 s each on 16 vCPUs (AMD EPYC)."]}